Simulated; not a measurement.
{"formula": "InAlSe2", "space_group": "C2/c", "property": "lattice thermal conductivity", "of": {"temperature_K": 300}, "method": {"name": "harmonic phonons by finite displacements in r²SCAN+rVV10", "program": "Our DFT code for the forces and phonopy 4.13 for the interpolation, with our own scripts for the force constants and sums", "known_error": "In our tests of r²SCAN, 11 of 136 crystals with a measured structure had an imaginary mode, and in 7 crystals whose lowest mode was at 20i to 73i cm⁻¹, VASP's lay within 9 cm⁻¹ of it."}, "notes": ["Wavevectors q are in the reciprocal axes of the conventional cell."], "caution": "The crystal's structure or ground state is in some doubt; see the notes after the results.", "values": {"conductivity_W_per_m_K": null}, "structure": {"cell": {"a": 10.271, "b": 8.304, "c": 6.141, "beta": 126.98}, "sites": [["In", "4e", 0, 0.0572, 0.25], ["Al", "4e", 0, 0.5076, 0.25], ["Se", "8f", 0.1588, 0.3426, 0.6525]], "relaxed_in": "r²SCAN+rVV10", "starting_structure": "a calculated one from the Alexandria database"}, "ground_state": {"method": "r²SCAN+rVV10", "program": "our DFT code", "energy_above_hull_meV_per_atom": 43, "magnetic_order": "none"}, "notes_on_the_results": {"notes": ["No conductivity was calculated, since the Boltzmann equation needs every phonon to be real.", "There are imaginary modes at 3 of the 6 wavevectors that were calculated. The lowest calculated mode is 23i cm⁻¹ at the zone-boundary point q = (1, 0, 0). It has 98% of its kinetic energy on In, and moves the atoms mostly along c. In moves furthest. So the crystal would probably distort at 0 K, unless zero-point motion prevents it. Heat can make such a structure stable, which harmonic phonons can't show.", "The remaining notes are on the crystal's structure and ground state.", "The crystal lies 43 meV per atom above another structure of this formula, one from OQMD in space group I4/mcm.", "In r²SCAN+rVV10, a gap as narrow as this crystal's is often half the real one, or less."]}, "run_times": {"this_property": ["Our DFT code, r²SCAN+rVV10 single point, 58 runs: from 11 s (8 atoms, 256 k-points) to 42 s (16 atoms, 128 k-points) on 16 vCPUs, summing to 24 min.", "Our DFT code, r²SCAN DFPT permittivity and Born charges with their ground state (8 atoms, 192 k-points, further k-points of its own for the field's response): 54 s on 16 vCPUs (AMD EPYC).", "phonopy, phonon spectrum and thermal properties from given force constants (8 atoms): 3 s on 4 vCPUs (AMD EPYC).", "phonopy, phonon density of states from given force constants (8 atoms): 2 s on 4 vCPUs (AMD EPYC).", "Together these used 6.7 vCPU-hours."]}}